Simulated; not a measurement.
{"formula": "KPb2Br5", "space_group": "I4/mcm", "property": "band gap under pressure", "method": {"name": "r²SCAN+rVV10, from cells of slightly less and more volume with the shape and atoms relaxed, at 0 K", "program": "dft", "known_error": "In our tests of r²SCAN on nine mostly stiff crystals without moments, the gap's dE/d ln V was on average 1.0 eV from the measured one and its dE/dP 7 meV per GPa, though a soft crystal's error per GPa can be many times that."}, "notes": ["The slopes leave out spin–orbit coupling, which can change them.", "The remaining notes are on the crystal's structure and ground state.", "Without spin–orbit coupling, the gap in r²SCAN+rVV10 of a halide of Tl or Pb is typically about 10% too narrow.", "With spin–orbit coupling a gap in r²SCAN+rVV10 is usually too narrow, so it needn't be nearer the real one than the gap without."], "caution": "Some of these results are doubtful; see the notes after them.", "structure": {"cell": {"a": 8.353, "c": 14.127}, "sites": [["K", "4a", 0, 0, 0.25], ["Pb", "8h", 0.1622, 0.6622, 0], ["Br", "4c", 0, 0, 0], ["Br", "16l", 0.156, 0.656, 0.3596]], "relaxed_in": "r²SCAN+rVV10", "starting_structure": "a calculated one from the Materials Cloud three-dimensional crystals database, as copied in the data set Massive Atomic Diversity"}, "values": {"gap_slope_with_pressure_meV_per_GPa": -44.1, "gap_slope_with_log_volume_eV": 0.93, "least_direct_gap_slope_with_log_volume_eV": 2.02, "hydrostatic_bulk_modulus_GPa": 21.0}, "ground_state": {"method": "r²SCAN+rVV10", "program": "dft", "energy_above_hull_meV_per_atom": 0, "band_gap_eV": 3.31, "band_gap_with_spin_orbit_eV": 2.72, "magnetic_order": "none"}, "notes_on_the_results": {"notes": ["With 2% less and more volume (steps of 0.02 in ln V), and the shape and atoms relaxed, the pressure changes by +0.45 and −0.39 GPa, which is a bulk modulus of 21.0 GPa. Each 1% of volume changes a by 0.22% and c by 0.57%.", "The r²SCAN+rVV10 gap changes by −20 meV when squeezed and by +17 meV when stretched, so dE/d ln V is 0.93 eV and dE/dP is −44.1 meV per GPa.", "The least direct gap changes by −42 meV when squeezed and by +39 meV when stretched, so its dE/d ln V is 2.02 eV and its dE/dP is −96.4 meV per GPa.", "A slope of under 1 eV in the volume is within the method's error, so even its sign is unsure."]}, "run_times": {"this_property": ["r²SCAN+rVV10 relaxation in a fixed cell, 5 runs (16 atoms, 75 k-points): from 9 s (1 step) to 16 s (3 steps) on 16 vCPUs (AMD EPYC), summing to 62 s.", "r²SCAN+rVV10 single point with band energies, 3 runs (16 atoms): from 7 s (3×3×3 k-mesh, bands at 23 k-points) to 11 s (16 k-points, bands at 23 k-points) on 16 vCPUs (AMD EPYC), summing to 28 s.", "Together these used 24 vCPU-minutes."]}}